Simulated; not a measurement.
{"formula": "Tl3Ca2PaS6", "space_group": "C2/m", "property": "orbital make-up of the electronic states", "method": {"name": "r²SCAN+rVV10, with Löwdin's projections of the states", "program": "our DFT code", "known_error": "In our tests on 61 crystals, our DFT code and VASP agreed within 0.05 eV on a centre and 1 point on a share nine times in ten, but another choice of orbitals often changes a share by 10 to 60% of itself, and typically moves a centre by 0.1 eV, or by 0.3 for an early metal's d and 0.7 for a metal's p."}, "notes": ["Our DFT code projects the states on free atoms' orbitals, made orthogonal by Löwdin's method, and our own script averages over energy, so counts and shares are approximate.", "A shell's centre is the mean energy of the middle 80% of its filled states, over all its element's atoms, and its marks are the means around their 10% and 90% points. Its count includes its share of the bonds, so a formally empty shell has one too.", "Energies are from the valence-band top, and states are counted down to −12 eV, or −17 for Tl 6s, Tl 6p, Pa 6d and S 3p. A shell may have gaps between its marks, so its centre is a mean and needn't be a level. Weight in a distant band can pull a mark far out, and the centre too.", "In reality the 5f states of Pa are much changed by spin–orbit coupling and by correlation, which are left out, so their figures are only a rough guide.", "The shares of the highest filled and the lowest empty state are means over any states that are degenerate with them. Those within 0.3 eV can differ, since a flatter band nearby can outweigh that state.", "The rest of the states lies in shells that aren't named, such as most elements' outer s, or in no orbital, as between the atoms. Most metals' empty p shells aren't projected on, so their neighbours' counts and shares take in part of that weight.", "The empty d shell of Ca is projected on for the shares, and not for the counts.", "The d shells of Ca and Pa are wide enough to take in part of the neighbours' states, so their weight in the filled states can be too high.", "These states are calculated without spin–orbit coupling, which would split Tl 6p.", "The remaining notes are on the crystal's structure and ground state.", "Few compounds of Pa have been made, so a missing competing phase is likelier than usual.", "The gap in r²SCAN+rVV10 is typically 20 to 30% too narrow, by our tests.", "With spin–orbit coupling a gap in r²SCAN+rVV10 is usually too narrow, so it needn't be nearer the real one than the gap without."], "structure": {"cell": {"a": 7.016, "b": 12.118, "c": 7.759, "beta": 107.28}, "sites": [["Tl", "2a", 0, 0, 0], ["Tl", "4g", 0, 0.3296, 0], ["Ca", "4h", 0, 0.1661, 0.5], ["Pa", "2d", 0, 0.5, 0.5], ["S", "4i", 0.2562, 0, 0.7069], ["S", "8j", 0.2232, 0.3437, 0.7]], "relaxed_in": "r²SCAN+rVV10", "starting_structure": "a calculated one from the Alexandria database"}, "values": {"filled_shells": {"Tl 6s": {"electrons_per_atom": 1.9, "centre_eV": -3.96, "lower_mark_eV": -5.5, "upper_mark_eV": -0.7}, "Tl 6p": {"electrons_per_atom": 0.9, "centre_eV": null, "lower_mark_eV": null, "upper_mark_eV": -1.4}, "Pa 6d": {"electrons_per_atom": 2.8, "centre_eV": null, "lower_mark_eV": null, "upper_mark_eV": -1.4}, "Pa 5f": {"electrons_per_atom": 1.7, "centre_eV": -1.31, "lower_mark_eV": -3.7, "upper_mark_eV": -0.5}, "S 3p": {"electrons_per_atom": 4.8, "centre_eV": -1.89, "lower_mark_eV": -3.5, "upper_mark_eV": -0.9}}, "shares_within_0.3_eV_of_the_valence_band_top_percent": {"S 3p": 54, "Pa 5f": 21, "Tl 6s": 19, "Pa 6d": 1, "Tl 6p": 1, "Ca 3d": 1, "the rest": 3}, "shares_within_0.3_eV_of_the_conduction_band_bottom_percent": {"Pa 5f": 89, "Tl 6p": 4, "Ca 3d": 2, "S 3p": 2, "the rest": 1}, "shares_of_the_highest_filled_state_percent": {"S 3p": 50, "Pa 5f": 29, "Tl 6s": 18, "Tl 6p": 1, "the rest": 3}, "shares_of_the_lowest_empty_state_percent": {"Pa 5f": 91, "Ca 3d": 4, "Tl 6p": 3, "the rest": 1}}, "ground_state": {"method": "r²SCAN+rVV10", "program": "our DFT code", "energy_above_hull_meV_per_atom": 0, "magnetic_order": "none"}, "notes_on_the_results": {"notes": ["Part of Tl 6p lies far down, among the s bands, which pull its lower mark down to −11.7 eV, and can pull its centre too, which comes out at −4.17 eV, so neither is given as a value.", "Part of Pa 6d lies far down, among the s bands, which pull its lower mark down to −11.9 eV, and can pull its centre too, which comes out at −4.34 eV, so neither is given as a value."]}, "run_times": {"this_property": ["Our DFT code, r²SCAN+rVV10 single point with density of states, 2 runs (12 atoms, 100 k-points, 800-point k-mesh for the density of states): 38 s each on 16 vCPUs (Intel Xeon).", "Of these, the runs added for the analysis of the shells (methods run: r²SCAN+rVV10) used 10 vCPU-minutes.", "Of these, the runs added for the analysis of the band edges (methods run: r²SCAN+rVV10) used 10 vCPU-minutes.", "A calculation may also rest on runs that weren't added for it."]}}